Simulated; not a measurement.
{"formula": "RbSbTeO6", "space_group": "P312", "property": "electric field gradients and quadrupole couplings", "method": {"name": "r²SCAN", "program": "dft", "known_error": "In our tests on 74 crystals, 83 quadrupole couplings of various elements lay typically 10% from the measured ones, and within 25% four times in five, though small ones can be far off."}, "notes": ["The gradients are for atoms at rest. Vzz is the tensor's principal value of largest size. A coupling is the size of eQVzz/h, for the isotope's tabulated quadrupole moment Q (Stone, IAEA, INDC(NDS)-0833, 2021).", "Spin–orbit coupling is left out, which can move the gradients at and beside Sb and Te. In our tests it moved some heavy elements' by next to nothing, and Bi's in Bi₂Se₃ by over half.", "The remaining notes are on the crystal's structure and ground state.", "The gap in r²SCAN is typically 20 to 30% too narrow, by our tests."], "caution": "Some of these results are doubtful; see the notes after them.", "values": {"sites": {"Rb": {"Vzz_1e21_V_per_m2": -6.01, "asymmetry": 0.0, "isotope": "87Rb", "quadrupole_coupling_size_MHz": 19.4, "highest_NQR_line_MHz": 9.7}, "Sb": {"Vzz_1e21_V_per_m2": 4.73, "asymmetry": 0.0, "Vzz_axis": "along c", "isotope": "121Sb", "quadrupole_coupling_size_MHz": 62.1, "highest_NQR_line_MHz": 18.6}, "Te": {"Vzz_1e21_V_per_m2": 3.4, "asymmetry": 0.0}, "O": {"Vzz_1e21_V_per_m2": 11.0, "asymmetry": 0.85, "isotope": "17O", "quadrupole_coupling_size_MHz": 6.82, "highest_NQR_line_MHz": 1.85}}}, "structure": {"cell": {"a": 5.255, "c": 6.38}, "sites": [["Rb", "1a", 0, 0, 0], ["Sb", "1d", "1/3", "2/3", 0.5], ["Te", "1f", "2/3", "1/3", 0.5], ["O", "6l", 0.3887, 0.0083, 0.6728]], "relaxed_in": "r²SCAN", "starting_structure": "a calculated one from the Alexandria database"}, "ground_state": {"method": "r²SCAN", "program": "dft", "energy_above_hull_meV_per_atom": 24, "magnetic_order": "none"}, "notes_on_the_results": {"notes": ["By Löwdin's projections, Sb's p orbital along the axis of Vzz holds 0.57 electrons, and the two across it 0.59 each on average. These counts move charge from anions to cations, so they compare only between sites with like neighbours, and to about 0.03 electron. In our tests an imbalance of under 0.2 electron followed the gradient poorly.", "Where the asymmetry is near 1, Vzz's sign and axis say little.", "The remaining notes are on the crystal's structure and ground state.", "The crystal lies 24 meV per atom above another structure of this formula, one from our own calculations in space group Imma."]}, "run_times": {"this_property": ["r²SCAN single point with electric field gradients (9 atoms, 294 k-points): 16 s on 4 vCPUs (Intel Xeon).", "r²SCAN single point (9 atoms, 294 k-points): 29 s on 4 vCPUs (Intel Xeon).", "Together these used 3.0 vCPU-minutes."]}}